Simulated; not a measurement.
{"formula": "Ni2GeSe3", "space_group": "Cc", "property": "magnetic ground state among collinear orders", "method": {"name": "r²SCAN", "program": "dft", "known_error": "On metals of V to Ni other than oxides and halides in our tests, it told rightly whether a magnet has a net moment or is an antiferromagnet in 82 of 96, made strong magnets' net moments 14% too large on average, and gave moments to 13 of 22 that have no magnetic order. Its competing phases and elements may have used any of our builds. Put on one zero, their energies agreed within 0.13 meV per atom in nine of ten, but about one magnetic run in fifty ended in another state."}, "caution": "Some of these results are doubtful; see the notes after them.", "structure": {"cell": {"a": 6.724, "b": 11.619, "c": 6.624, "beta": 109.8}, "sites": [["Ni", "4a", 0, 0.0844, 0], ["Ni", "4a", 0.0066, 0.2497, 0.5069], ["Ge", "4a", 0.0182, 0.4097, 0.0241], ["Se", "4a", 0.3659, 0.0924, 0.1202], ["Se", "4a", 0.3695, 0.2638, 0.6385], ["Se", "4a", 0.4081, 0.418, 0.1335]], "relaxed_in": "r²SCAN", "starting_structure": "a calculated one from the Alexandria database"}, "values": {"magnetic_order": "none", "kind_of_order_is_decided_in_this_method": true, "net_moment_μB_per_formula_unit": 0.0}, "ground_state": {"method": "r²SCAN", "program": "dft", "energy_above_hull_meV_per_atom": 137}, "notes_on_the_results": {"notes": ["Weak moments appear on a coarse mesh of k-points, but not on the finest. That is from parallel spins. Another start keeps up to 0.23 μB on an atom in its final run, but isn't counted as lower."]}}